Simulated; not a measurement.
{"series": "On fluorinated bixbyite In₂O₃(111), with 3.4 F per nm², a reagent hands one acac to one In atom, and leaves with one of the surface's halogen atoms", "what_changes": "the reagent", "about": "These values are gathered from the members' own records, and the series may have further members that aren't given here. A pair of members is compared in the methods that have both. The methods disagree on it if two put it in opposite orders, each by more than any stated margin, and it's otherwise too close to tell if one is within that margin. Signs are counted likewise. A percentage is null where the mean size is within the margin. Agreement between methods doesn't show that they're right.", "quantities": [{"quantity": "the adsorption energy, in eV", "methods_and_checks": ["A model of a step in thermal atomic layer etching. Materials and reagents are varied systematically, so this pair needn't be a known or workable etch. A star marks what is bound to the surface. Each gas is the one written molecule, though some would condense or form dimers, as those of Al and Ga do strongly. Plane-wave PAW DFT on slabs in the DFT code, with no zero-point terms. A learned potential proposed the structures, r²SCAN+rVV10 converged them, and any other method is a single point on those. This sort missed our check against the temperatures at which chlorosilanes begin to exchange Cl for F on fluoride powders, which tests only an order. Over 14 cases, the path's highest point over the free reagent in r²SCAN+rVV10 put 16 of 22 like pairs (73%) in the measured order, where the mark was 75% and chance gives 50%. No other reagent or sort of surface was tested. Si(CH₃)₄, which doesn't react, lay above SiCl₄ on 5 of the 5 fluorides that have both values, where the mark was 5 of 6. No single step's measured barrier was found. RPBE has no dispersion term, so can put a state that dispersion binds, as it does a large adsorbed molecule, far too high. The methods' agreement is therefore also counted without it. A search with twice the effort and another seed led DFT to a highest saddle or a product over 0.1 eV lower in 8 of 28 repeated cases (by up to 1.19 eV), and to another sort of outcome in 3. On bare oxides alone, it found a lower one in 4 of 7. "], "members": [{"member": "Hacac", "note": "F* + Hacac → acac* + HF. acac is acetylacetonate. Once the gas had left, the ligand moved to another atom. Its own record lists a doubt.", "r²SCAN+rVV10": -1.75, "HSE06-D3(BJ)": -1.72, "rev-vdW-DF2": -1.41, "RPBE": -0.22, "ωB97M-V": -1.76}, {"member": "Sn(acac)₂", "note": "F* + Sn(acac)₂ → acac* + SnF(acac). acac is acetylacetonate. The gas is bound as an adduct, by its Sn to the surface's O. Its own record lists a doubt.", "HSE06-D3(BJ)": -1.59, "rev-vdW-DF2": -1.09, "RPBE": 0.69}]}, {"quantity": "the reaction energy, in eV", "methods_and_checks": ["A model of a step in thermal atomic layer etching. Materials and reagents are varied systematically, so this pair needn't be a known or workable etch. A star marks what is bound to the surface. Each gas is the one written molecule, though some would condense or form dimers, as those of Al and Ga do strongly. Plane-wave PAW DFT on slabs in the DFT code, with no zero-point terms. A learned potential proposed the structures, r²SCAN+rVV10 converged them, and any other method is a single point on those. This sort missed our check against the temperatures at which chlorosilanes begin to exchange Cl for F on fluoride powders, which tests only an order. Over 14 cases, the path's highest point over the free reagent in r²SCAN+rVV10 put 16 of 22 like pairs (73%) in the measured order, where the mark was 75% and chance gives 50%. No other reagent or sort of surface was tested. Si(CH₃)₄, which doesn't react, lay above SiCl₄ on 5 of the 5 fluorides that have both values, where the mark was 5 of 6. No single step's measured barrier was found. RPBE has no dispersion term, so can put a state that dispersion binds, as it does a large adsorbed molecule, far too high. The methods' agreement is therefore also counted without it. A search with twice the effort and another seed led DFT to a highest saddle or a product over 0.1 eV lower in 8 of 28 repeated cases (by up to 1.19 eV), and to another sort of outcome in 3. On bare oxides alone, it found a lower one in 4 of 7. "], "members": [{"member": "Hacac", "note": "F* + Hacac → acac* + HF. acac is acetylacetonate. The surface after is in the lowest form that was found with the ligand on that atom, and not the path's own. In that form, 1 of the surface's own F has gone to a new site, and that state's energy includes this, on which the methods can differ much. r²SCAN+rVV10 chose that product, and in RPBE the path's own is lower. Its own record lists a doubt.", "r²SCAN+rVV10": -0.32, "rev-vdW-DF2": -0.16, "RPBE": 0.74, "HSE06-D3(BJ)": -0.42, "ωB97M-V": -0.42}, {"member": "Sn(acac)₂", "note": "F* + Sn(acac)₂ → acac* + SnF(acac). acac is acetylacetonate. The surface after is in the lowest form that was found with the ligand on that atom, and not the path's own. In that form, 1 of the surface's own F has gone to a new site, and that state's energy includes this, on which the methods can differ much. Its own record lists a doubt.", "r²SCAN+rVV10": -0.55, "rev-vdW-DF2": -0.42, "RPBE": 0.17, "HSE06-D3(BJ)": -0.65, "ωB97M-V": -0.57}], "agreement": {"margin": 0.03, "all methods but RPBE": {"on_each_member's_sign": {"agree": 2, "disagree": 0}, "on_each_pair's_order": {"agree": 1, "disagree": 0}}, "all methods": {"on_each_member's_sign": {"agree": 0, "disagree": 2}, "on_each_pair's_order": {"agree": 1, "disagree": 0}}, "rev-vdW-DF2 against r²SCAN+rVV10": {"on_each_member's_sign": {"agree": 2, "disagree": 0}, "on_each_pair's_order": {"agree": 1, "disagree": 0}, "mean_difference": 0.145, "mean_absolute_difference_as_percent_of_the_mean_size": 33.3, "mean_absolute_difference_in_changes_between_members_as_percent_of_their_mean_size": 13.0}, "HSE06-D3(BJ) against r²SCAN+rVV10": {"on_each_member's_sign": {"agree": 2, "disagree": 0}, "on_each_pair's_order": {"agree": 1, "disagree": 0}, "mean_difference": -0.1, "mean_absolute_difference_as_percent_of_the_mean_size": 23.0, "mean_absolute_difference_in_changes_between_members_as_percent_of_their_mean_size": 0.0}, "ωB97M-V against r²SCAN+rVV10": {"on_each_member's_sign": {"agree": 2, "disagree": 0}, "on_each_pair's_order": {"agree": 1, "disagree": 0}, "mean_difference": -0.06, "mean_absolute_difference_as_percent_of_the_mean_size": 13.8, "mean_absolute_difference_in_changes_between_members_as_percent_of_their_mean_size": 34.8}, "RPBE against r²SCAN+rVV10": {"on_each_member's_sign": {"agree": 0, "disagree": 2}, "on_each_pair's_order": {"agree": 1, "disagree": 0}, "mean_difference": 0.89, "mean_absolute_difference_as_percent_of_the_mean_size": 204.6, "mean_absolute_difference_in_changes_between_members_as_percent_of_their_mean_size": 147.8}}}]}